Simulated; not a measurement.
{"formula": "YCu4Si2", "space_group": "Cmmm", "property": "plasma frequency and Fermi velocity", "method": {"name": "r²SCAN", "program": "The DFT code and BoltzTraP2 26.3.1", "known_error": "In our tests on 28 metals, its plasma frequencies missed the measured ones by 13% in the median and were mostly too high, most of all in the magnets Fe and FeSn, at 1.7 and 2.6 times the measured."}, "notes": ["BoltzTraP2 interpolated the bands from 904 irreducible k-points. The sums over the Fermi surface are at 300 K, without spin–orbit coupling. The plasma frequency is Drude's, unscreened. All electrons are taken to have one mean free path λ, which isn't calculated. Correlations that make electrons heavier are left out."], "structure": {"cell": {"a": 3.973, "b": 12.763, "c": 3.99}, "sites": [["Y", "2a", 0, 0, 0], ["Cu", "4i", 0, 0.3122, 0], ["Cu", "4j", 0, 0.189, 0.5], ["Si", "4j", 0, 0.4061, 0.5]], "relaxed_in": "r²SCAN", "starting_structure": "a calculated one from the Alexandria database"}, "values": {"plasma_frequency_eV": 6.13, "rms_fermi_velocity_1e5_m_per_s": 8.75, "resistivity_times_mean_free_path_1e-16_ohm_m2": 11.8, "lowest_plasma_frequency_eV": 5.72, "highest_plasma_frequency_eV": 6.72, "resistivity_times_mean_free_path_along_best_axis_1e-16_ohm_m2": 10.3, "resistivity_times_mean_free_path_along_worst_axis_1e-16_ohm_m2": 13.3}, "ground_state": {"method": "r²SCAN", "program": "dft", "energy_above_hull_meV_per_atom": 35, "magnetic_order": "none"}, "notes_on_the_results": {"notes": ["The plasma frequency is 6.72 eV along b, 5.89 along a and 5.72 along c, with a root mean square of 6.13. On their own k-mesh, these sums have 0.27 states per eV and atom at the Fermi level.", "The resistivity times λ is 10.3 × 10⁻¹⁶ Ω m² along b, 12.2 along a and 13.3 along c, with a harmonic mean of 11.8."]}, "run_times": {"this_property": ["r²SCAN single point with band energies (7 atoms, 400 k-points, bands at 136 k-points): 8 s on 4 vCPUs (AMD EPYC).", "r²SCAN single point with band energies, 4 runs (7 atoms, 400 k-points): from 8 s (bands at 336 k-points) to 12 s (bands at 904 k-points) on 16 vCPUs (AMD EPYC), summing to 39 s.", "BoltzTraP2, band interpolation and Boltzmann transport, 3 runs (7 atoms, 4 bands): from 9 s (336 irreducible k-points) to 13 s (904 irreducible k-points) on 4 vCPUs (AMD EPYC), summing to 32 s.", "Together these used 13 vCPU-minutes."]}}